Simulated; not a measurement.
{"series": "Ni(dmap)* + H* → Ni* + Hdmap* (Hdmap is 1-dimethylamino-2-propanol, C5H13NO) (dmap is 1-dimethylamino-2-propoxide, C5H12NO), on the clean faces of conductors", "what_changes": "the face", "about": "These values are gathered from the members' own records, and the series may have further members that aren't given here. A pair of members is compared in the methods that have both. The methods disagree on it if two put it in opposite orders, each by more than any stated margin, and it's otherwise too close to tell if one is within that margin. Signs are counted likewise. A percentage is null where the mean size is within the margin. Agreement between methods doesn't show that they're right.", "quantities": [{"quantity": "the reaction's energy, in eV", "methods_and_checks": ["Plane-wave PAW DFT. rev-vdW-DF2 made the structures and vibrations, from starts that learned potentials proposed, and r²SCAN+rVV10, optB88-vdW and RPBE are single points on those structures. optB88-vdW is close kin to rev-vdW-DF2, so their agreement shows little, and RPBE has no dispersion, so it binds large fragments too weakly. A star marks what is adsorbed. Each fragment is alone in its cell on a clean face, where a film that grows is crowded and rough. Energies are electronic, with no zero-point energy unless they say so. Against 9 binding energies of H, O and small molecules on Ru, Rh and Ir, derived from measurements, the mean absolute error was 0.33 eV (29% of the mean size) in rev-vdW-DF2, 0.49 (43%) in r²SCAN+rVV10, 0.33 (29%) in optB88-vdW and 0.29 (25%) in RPBE. In rev-vdW-DF2, all of them were too strong. RPBE's error is mostly that of NH₃ and two alkanes, which it binds too weakly or not at all. In rev-vdW-DF2, 7 differences between them of over 0.2 eV (0.61 on average) were 25% off, and 100% had the right sign. So rev-vdW-DF2 missed our pass mark (0.2 eV and 25%, with differences under 50% off and 85% right in sign). Trends between faces are barely tested. No measured case had a halogen, a precursor or a large ligand, or was on Mo or a compound. In all 26 whole reactions that were checked against tabulated enthalpies (of metal halides, carbonyls and RuO₄), all four methods put the way from the gaseous precursor to the film too far uphill, by a mean 1.6 to 1.9 eV a molecule (47% to 57% of the mean size). Their spread doesn't show this error, and how it's shared among the steps is unknown."], "members": [{"member": "Ni(111)", "rev-vdW-DF2": 1.15, "r²SCAN+rVV10": 1.44, "optB88-vdW": 1.12, "RPBE": 1.21}, {"member": "NiAl(100)", "rev-vdW-DF2": 1.76, "r²SCAN+rVV10": 1.96, "optB88-vdW": 1.86, "RPBE": 1.62}, {"member": "NiAl(110)", "rev-vdW-DF2": 1.24, "r²SCAN+rVV10": 1.56, "optB88-vdW": 1.24, "RPBE": 0.89}, {"member": "NiSi(010)", "rev-vdW-DF2": 1.52, "r²SCAN+rVV10": 1.71, "optB88-vdW": 1.58, "RPBE": 1.52}, {"member": "NiSi(111)", "rev-vdW-DF2": 1.74, "r²SCAN+rVV10": 1.99, "optB88-vdW": 1.81, "RPBE": 1.65}, {"member": "NiSi₂(111)", "rev-vdW-DF2": 1.25, "r²SCAN+rVV10": 1.45, "optB88-vdW": 1.36, "RPBE": 1.06}, {"member": "Ni₂Al₃(10-11)", "rev-vdW-DF2": 1.91, "r²SCAN+rVV10": 2.1, "optB88-vdW": 2.03, "RPBE": 1.87}, {"member": "δ-Ni₂Si(100)", "rev-vdW-DF2": 0.29, "r²SCAN+rVV10": 0.29, "optB88-vdW": 0.32, "RPBE": 0.22}], "agreement": {"margin": 0.05, "all methods but RPBE": {"on_each_member's_sign": {"agree": 8, "disagree": 0}, "on_each_pair's_order": {"agree": 25, "disagree": 1, "too_close_to_tell": 2}}, "all methods": {"on_each_member's_sign": {"agree": 8, "disagree": 0}, "on_each_pair's_order": {"agree": 24, "disagree": 3, "too_close_to_tell": 1}}, "r²SCAN+rVV10 against rev-vdW-DF2": {"on_each_member's_sign": {"agree": 8, "disagree": 0}, "on_each_pair's_order": {"agree": 25, "disagree": 0, "too_close_to_tell": 3}, "mean_difference": 0.205, "mean_absolute_difference_as_percent_of_the_mean_size": 15.1, "mean_absolute_difference_in_changes_between_members_as_percent_of_their_mean_size": 18.1}, "optB88-vdW against rev-vdW-DF2": {"on_each_member's_sign": {"agree": 8, "disagree": 0}, "on_each_pair's_order": {"agree": 26, "disagree": 0, "too_close_to_tell": 2}, "mean_difference": 0.0575, "mean_absolute_difference_as_percent_of_the_mean_size": 4.8, "mean_absolute_difference_in_changes_between_members_as_percent_of_their_mean_size": 11.3}, "RPBE against rev-vdW-DF2": {"on_each_member's_sign": {"agree": 8, "disagree": 0}, "on_each_pair's_order": {"agree": 24, "disagree": 2, "too_close_to_tell": 2}, "mean_difference": -0.102, "mean_absolute_difference_as_percent_of_the_mean_size": 8.7, "mean_absolute_difference_in_changes_between_members_as_percent_of_their_mean_size": 25.6}}}, {"quantity": "the barrier, as the rise from the reactants to the highest of them, the top and the products, in eV", "methods_and_checks": ["Plane-wave PAW DFT. rev-vdW-DF2 made the structures and vibrations, from starts that learned potentials proposed, and r²SCAN+rVV10, optB88-vdW and RPBE are single points on those structures. optB88-vdW is close kin to rev-vdW-DF2, so their agreement shows little, and RPBE has no dispersion, so it binds large fragments too weakly. A star marks what is adsorbed. Each fragment is alone in its cell on a clean face, where a film that grows is crowded and rough. Energies are electronic, with no zero-point energy unless they say so. Against 15 barriers of small molecules on Ru, Rh, Ir and NiAl, derived from measurements (three are those of functionals that match molecular beams, one of them RPBE), the mean absolute error was 0.41 eV (46% of the mean size) in rev-vdW-DF2, 0.50 (55%) in r²SCAN+rVV10, 0.35 (39%) in optB88-vdW and 0.16 (18%) in RPBE. On average rev-vdW-DF2 put the 7 from the gas 0.56 eV (77%) too low, the 5 splittings on the surface 0.29 eV (31%) too low and the 3 recombinations 0.28 eV (22%) too high. In rev-vdW-DF2, 29 differences between them of over 0.2 eV (0.87 on average) were 58% off, and 86% had the right sign. So rev-vdW-DF2 missed our pass mark (0.2 eV and 25%, with differences under 50% off and 85% right in sign). RPBE met it. Trends between faces are barely tested. No measured case had a halogen, a precursor or a large ligand, or was on Mo or a silicide. In all 26 whole reactions that were checked against tabulated enthalpies (of metal halides, carbonyls and RuO₄), all four methods put the way from the gaseous precursor to the film too far uphill, by a mean 1.6 to 1.9 eV a molecule (47% to 57% of the mean size). Their spread doesn't show this error, and how it's shared among the steps is unknown."], "members": [{"member": "Ni(111)", "rev-vdW-DF2": 1.72, "r²SCAN+rVV10": 1.83, "optB88-vdW": 1.72, "RPBE": 2.19}, {"member": "NiAl(110)", "rev-vdW-DF2": 1.66, "r²SCAN+rVV10": 1.94, "optB88-vdW": 1.68, "RPBE": 1.86}, {"member": "NiSi(010)", "note": "On the lowest proposed path DFT couldn't converge this step's saddle, so the barrier is only an estimate, which may be too high or too low.", "rev-vdW-DF2": 1.77, "r²SCAN+rVV10": 2.01, "optB88-vdW": 1.81, "RPBE": 1.69}, {"member": "NiSi(111)", "rev-vdW-DF2": 2.45, "r²SCAN+rVV10": 2.71, "optB88-vdW": 2.5, "RPBE": 2.48}, {"member": "NiSi₂(111)", "rev-vdW-DF2": 2.0, "r²SCAN+rVV10": 2.29, "optB88-vdW": 2.03, "RPBE": 1.56}, {"member": "Ni₂Al₃(10-11)", "rev-vdW-DF2": 2.17, "r²SCAN+rVV10": 2.25, "optB88-vdW": 2.31, "RPBE": 2.17}, {"member": "δ-Ni₂Si(100)", "rev-vdW-DF2": 1.31, "r²SCAN+rVV10": 1.34, "optB88-vdW": 1.36, "RPBE": 1.32}], "agreement": {"margin": 0.05, "all methods but RPBE": {"on_each_member's_sign": {"agree": 7, "disagree": 0}, "on_each_pair's_order": {"agree": 18, "disagree": 1, "too_close_to_tell": 2}}, "all methods": {"on_each_member's_sign": {"agree": 7, "disagree": 0}, "on_each_pair's_order": {"agree": 13, "disagree": 6, "too_close_to_tell": 2}}, "r²SCAN+rVV10 against rev-vdW-DF2": {"on_each_member's_sign": {"agree": 7, "disagree": 0}, "on_each_pair's_order": {"agree": 18, "disagree": 1, "too_close_to_tell": 2}, "mean_difference": 0.184, "mean_absolute_difference_as_percent_of_the_mean_size": 9.9, "mean_absolute_difference_in_changes_between_members_as_percent_of_their_mean_size": 28.2}, "optB88-vdW against rev-vdW-DF2": {"on_each_member's_sign": {"agree": 7, "disagree": 0}, "on_each_pair's_order": {"agree": 19, "disagree": 0, "too_close_to_tell": 2}, "mean_difference": 0.0471, "mean_absolute_difference_as_percent_of_the_mean_size": 2.5, "mean_absolute_difference_in_changes_between_members_as_percent_of_their_mean_size": 10.6}, "RPBE against rev-vdW-DF2": {"on_each_member's_sign": {"agree": 7, "disagree": 0}, "on_each_pair's_order": {"agree": 15, "disagree": 4, "too_close_to_tell": 2}, "mean_difference": 0.0271, "mean_absolute_difference_as_percent_of_the_mean_size": 9.4, "mean_absolute_difference_in_changes_between_members_as_percent_of_their_mean_size": 70.3}}}]}